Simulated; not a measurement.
{"material": "amorphous SiO₂/largely crystalline HfO₂ with an oxide layer of 75% B and 25% Lu", "family": "dipole layers between amorphous silica and largely crystalline hafnia", "design": {"dopant": "Lu", "codopant": "B", "share": 75}, "added_cations_1e14_per_cm2": {"B": 5.44, "Lu": 1.81}, "method": "Learned potentials made this structure. NEP89 quenched the two films, and PET-MAD relaxed them, and then, with every mass set to 25 u, melted the middle of the stack at 5000 K, held it at 3200 K for 4.5 ps, cooled it to 1400 K in 9 ps and then to 100 K, and relaxed it. r²SCAN at 500 eV (PAW, Γ point, dipole correction) then relaxed it for up to 12 steps, towards 0.12 eV/Å. Atoms tagged 0 stayed where the potentials put them, and those tagged 2 moved as one body. The undoped stacks' and crystalline oxides' values were calculated beforehand in the DFT code, with the same PAW files. A threshold shift is the vacuum step of a blank, which is the same stack with a layer of HfO₂, less this stack's.", "check_against_measurements": "This method missed its check: for six elements, differences between mean shifts were 0.32 V off, where 0.25 was allowed and predicting no change gives 0.44. That supports a large change's direction, and not its size. The other quantities are unchecked. No measured shift was compared for B. No measured shift was compared for Lu.", "limits": "There is no silicon channel, gate metal or fixed charge, and the layer was put at the interface by hand. The potentials have no explicit long-range electrostatics. PET-MAD's energies favour large dipoles more than r²SCAN's do, so it probably exaggerates differences between layers. The slab's free faces can set its gap. The melt's height is fixed by an assumed volume for each oxide, which the added thickness mostly repeats.", "note": "This is one small glass. Its step scatters from glass to glass by 0.6 to 1.2 V, depending on the layer, so only the mean of many is a prediction. A state's shares are as the DFT code divides it among the atoms, and another division would give other shares.", "zero_of_the_shifts": "The blank only adds HfO₂ to HfO₂, which should shift nothing, yet its vacuum step lies 0.26 ± 0.05 V from that of the stack with no layer, for an unknown cause. So the zero of these shifts is unsure by about that much, and those from the blank were mostly more negative than the measured ones. This layer's mean shift is negative from the blank and positive from the stack with no layer, so the calculation doesn't show which way it moves a threshold.", "threshold_shift_of_all_cells_V": {"mean": -0.133, "standard_error": 0.079, "cells": 128, "mean_from_the_stack_with_no_layer": 0.132}, "r2SCAN": {"vacuum_step_hafnia_less_silica_eV": -2.772, "slab_gap_eV": 3.497, "highest_filled_state_shares": {"O": 0.84, "Si": 0.04, "Hf": 0.0, "Lu": 0.12, "B": 0.0}, "lowest_empty_state_shares": {"O": 0.4, "Si": 0.0, "Hf": 0.6, "Lu": 0.0, "B": 0.0}, "threshold_shift_V": 0.828, "largest_force_left_eV_per_angstrom": 0.117, "dopants": {"B": {"effective_coordination_number": 2.94, "oxygen_bond_angstrom": 1.37, "share_of_its_oxygens_on_Si": 0.47, "share_of_its_oxygens_on_Hf": 0.33}, "Lu": {"effective_coordination_number": 5.26, "oxygen_bond_angstrom": 2.199, "share_of_its_oxygens_on_Si": 0.7, "share_of_its_oxygens_on_Hf": 0.5}}, "Si_O_Si_bridges": 41, "oxygens_on_one_Si": 14, "O_O_bonds": 0}, "structure_from_the_learned_potentials": {"cell_angstrom": [10.5, 10.5, 29.0], "elements": "O O O O O Si Si O Si Si Si Si O O O O O O Si O O O Si O Si Si O Si Si O O O O O O Si O O O O Si O O O O Si Si Si O O O Si Si Si O O O O O O O Si O O O Si O O Si Si O O Hf Hf O Hf Hf O Hf O O O O O Hf O O O O Hf O O Hf Hf Hf Hf Hf O Hf O O Hf Hf O O O O O O O O Hf O O Hf O Hf O O O O O Hf O O Hf O O O O O Hf O O O O Hf O Hf O O O Hf O Lu O O O O O O O B O O O O Lu B B B B B O", "tags": "11100010101011010011110001001100010111001110101101010011110111000111000021212112221112111112212111112221211122222222222121111112212221112112122211111111111111111111", "positions_angstrom": [[7.014, 0.603, 9.649], [1.065, 8.036, 9.542], [8.975, 5.296, 16.296], [3.056, 2.138, 5.427], [9.836, 2.84, 7.72], [6.588, 8.017, 8.676], [7.825, 5.277, 15.142], [6.633, 6.939, 7.472], [2.665, 8.23, 9.434], [5.746, 5.693, 6.984], [4.75, 4.731, 12.901], [9.728, 3.36, 6.165], [7.532, 1.806, 11.84], [3.888, 1.485, 14.147], [7.892, 8.933, 8.522], [2.678, 1.569, 11.682], [4.562, 0.267, 6.594], [6.863, 2.815, 7.66], [6.341, 7.244, 11.801], [3.38, 4.347, 12.14], [5.672, 3.409, 13.161], [6.414, 7.434, 10.172], [1.737, 2.535, 6.26], [1.404, 1.349, 7.337], [3.181, 6.99, 6.84], [0.553, 6.537, 9.967], [0.522, 5.616, 8.669], [4.098, 9.515, 7.461], [9.645, 10.338, 12.113], [3.023, 7.393, 13.629], [2.936, 9.624, 8.612], [5.341, 8.984, 8.35], [10.031, 4.957, 6.29], [0.172, 1.069, 12.203], [1.696, 6.51, 6.439], [1.162, 1.947, 11.273], [3.264, 8.214, 10.932], [3.244, 9.866, 12.949], [3.284, 7.019, 8.474], [5.412, 4.876, 8.346], [3.773, 0.86, 12.632], [0.702, 1.62, 9.77], [5.644, 5.776, 12.068], [1.871, 3.975, 7.029], [4.266, 5.212, 14.368], [6.883, 3.196, 6.065], [1.826, 4.803, 11.987], [3.476, 6.489, 14.94], [3.531, 8.483, 6.338], [1.051, 5.398, 13.268], [0.426, 2.668, 5.305], [3.678, 8.383, 12.487], [5.512, 3.273, 8.46], [0.095, 1.511, 8.292], [9.708, 6.525, 10.763], [7.711, 7.496, 12.538], [1.792, 5.938, 10.855], [0.968, 3.511, 11.513], [6.562, 4.777, 5.935], [5.15, 0.836, 11.751], [7.159, 1.885, 14.202], [8.368, 10.27, 9.248], [9.449, 0.382, 8.194], [4.343, 6.039, 6.26], [8.344, 2.953, 5.457], [6.3, 1.508, 10.803], [5.646, 2.767, 10.0], [5.281, 8.282, 12.503], [0.892, 5.282, 7.13], [4.426, 1.811, 6.218], [4.299, 2.592, 7.641], [5.72, 2.302, 5.37], [7.383, 1.864, 23.265], [2.069, 5.44, 18.06], [2.13, 0.72, 23.685], [0.422, 8.081, 19.514], [3.882, 1.871, 23.265], [7.379, 4.728, 18.204], [0.224, 3.053, 19.515], [2.127, 5.974, 23.693], [0.38, 3.124, 21.686], [9.13, 8.414, 23.634], [6.456, 8.671, 16.217], [3.537, 1.285, 18.922], [4.048, 3.195, 19.45], [5.635, 0.72, 23.688], [10.282, 9.055, 12.863], [8.845, 5.176, 13.893], [2.088, 9.501, 19.974], [7.306, 3.354, 19.506], [0.354, 4.264, 17.923], [0.377, 5.649, 21.878], [3.878, 7.124, 23.262], [2.178, 0.028, 18.168], [9.13, 9.782, 22.156], [9.081, 5.736, 18.279], [7.341, 8.315, 19.548], [4.887, 0.897, 16.277], [10.052, 9.335, 14.881], [4.584, 7.361, 15.766], [9.128, 5.972, 23.695], [0.379, 1.867, 23.266], [5.631, 9.785, 22.16], [5.534, 9.663, 20.04], [5.63, 5.976, 23.692], [0.448, 9.386, 17.911], [9.054, 7.109, 19.855], [2.067, 4.035, 19.933], [7.382, 0.399, 21.867], [5.629, 3.162, 23.64], [9.131, 3.159, 23.648], [2.129, 9.788, 22.156], [2.127, 8.415, 23.628], [0.379, 8.375, 21.675], [7.38, 7.121, 23.265], [0.379, 0.402, 21.87], [9.13, 4.531, 22.173], [7.389, 3.122, 21.686], [5.626, 8.416, 23.634], [5.877, 2.1, 18.848], [3.881, 8.376, 21.676], [5.735, 7.183, 19.345], [5.369, 0.311, 18.139], [0.384, 6.738, 18.038], [9.203, 4.363, 20.026], [9.319, 0.18, 18.244], [8.834, 1.993, 18.996], [7.385, 8.371, 21.678], [3.879, 5.648, 21.879], [2.292, 5.995, 15.988], [3.883, 0.402, 21.872], [5.63, 4.536, 22.17], [2.132, 3.161, 23.64], [9.124, 9.997, 10.657], [8.095, 7.697, 17.655], [3.677, 4.305, 17.909], [0.378, 7.123, 23.262], [0.466, 0.502, 15.473], [4.054, 8.137, 19.61], [9.129, 0.715, 23.686], [9.289, 9.642, 19.939], [7.382, 5.648, 21.878], [2.127, 4.534, 22.169], [3.882, 3.124, 21.683], [0.344, 4.953, 15.174], [0.686, 1.343, 18.575], [2.443, 6.912, 19.413], [6.828, 6.555, 15.271], [5.58, 4.287, 20.151], [0.985, 2.878, 15.318], [10.351, 7.476, 14.968], [7.296, 10.083, 18.31], [7.722, 8.682, 16.764], [8.66, 9.635, 16.333], [2.564, 1.18, 16.148], [6.858, 3.974, 15.174], [8.519, 0.206, 13.286], [9.644, 6.836, 12.788], [6.534, 3.115, 14.176], [7.696, 1.311, 13.114], [5.942, 7.479, 15.736], [3.832, 1.189, 15.494], [1.274, 1.618, 15.565], [3.857, 9.321, 17.958]]}, "structure_after_r2SCAN": {"cell_angstrom": [10.5, 10.5, 29.0], "elements": "O O O O O Si Si O Si Si Si Si O O O O O O Si O O O Si O Si Si O Si Si O O O O O O Si O O O O Si O O O O Si Si Si O O O Si Si Si O O O O O O O Si O O O Si O O Si Si O O Hf Hf O Hf Hf O Hf O O O O O Hf O O O O Hf O O Hf Hf Hf Hf Hf O Hf O O Hf Hf O O O O O O O O Hf O O Hf O Hf O O O O O Hf O O Hf O O O O O Hf O O O O Hf O Hf O O O Hf O Lu O O O O O O O B O O O O Lu B B B B B O", "tags": "11100010101011010011110001001100010111001110101101010011110111000111000021212112221112111112212111112221211122222222222121111112212221112112122211111111111111111111", "positions_angstrom": [[7.026, 0.621, 9.65], [1.078, 8.028, 9.564], [8.976, 5.625, 16.311], [3.056, 2.138, 5.427], [9.836, 2.84, 7.72], [6.588, 8.017, 8.676], [7.856, 5.45, 15.145], [6.633, 6.939, 7.472], [2.673, 8.234, 9.424], [5.746, 5.693, 6.984], [4.792, 4.834, 13.014], [9.728, 3.36, 6.165], [7.563, 1.873, 11.832], [3.817, 1.679, 14.009], [7.892, 8.933, 8.522], [2.721, 1.614, 11.527], [4.562, 0.267, 6.594], [6.863, 2.815, 7.66], [6.372, 7.319, 11.8], [3.426, 4.415, 12.262], [5.742, 3.534, 13.293], [6.424, 7.428, 10.17], [1.737, 2.535, 6.26], [1.404, 1.349, 7.337], [3.181, 6.99, 6.84], [0.602, 6.515, 9.974], [0.522, 5.616, 8.669], [4.098, 9.515, 7.461], [9.706, 10.408, 12.048], [3.087, 7.5, 13.561], [2.936, 9.624, 8.612], [5.341, 8.984, 8.35], [10.031, 4.957, 6.29], [0.214, 1.146, 12.177], [1.696, 6.51, 6.439], [1.191, 2.036, 11.243], [3.296, 8.257, 10.909], [3.283, 9.969, 12.905], [3.284, 7.019, 8.474], [5.412, 4.876, 8.346], [3.783, 0.957, 12.541], [0.676, 1.727, 9.763], [5.68, 5.872, 12.168], [1.871, 3.975, 7.029], [4.289, 5.355, 14.47], [6.883, 3.196, 6.065], [1.876, 4.879, 12.045], [3.532, 6.703, 14.92], [3.531, 8.483, 6.338], [1.104, 5.553, 13.29], [0.426, 2.668, 5.305], [3.734, 8.495, 12.435], [5.512, 3.273, 8.46], [0.095, 1.511, 8.292], [9.774, 6.501, 10.802], [7.753, 7.612, 12.502], [1.87, 5.921, 10.826], [1.019, 3.572, 11.615], [6.562, 4.777, 5.935], [5.197, 0.895, 11.744], [7.332, 2.019, 14.213], [8.362, 10.278, 9.229], [9.449, 0.382, 8.194], [4.343, 6.039, 6.26], [8.344, 2.953, 5.457], [6.339, 1.553, 10.791], [5.668, 2.803, 10.007], [5.336, 8.405, 12.456], [0.892, 5.282, 7.13], [4.426, 1.811, 6.218], [4.299, 2.592, 7.641], [5.72, 2.302, 5.37], [7.362, 2.489, 23.155], [2.077, 5.98, 18.019], [2.109, 1.345, 23.574], [0.411, 8.648, 19.436], [3.861, 2.496, 23.154], [7.285, 5.368, 18.161], [0.2, 3.62, 19.358], [2.106, 6.599, 23.582], [0.359, 3.749, 21.576], [9.109, 9.039, 23.524], [6.596, 8.93, 15.818], [3.497, 1.872, 18.803], [4.04, 3.773, 19.365], [5.614, 1.345, 23.578], [10.38, 9.149, 12.792], [8.896, 5.308, 13.921], [2.082, 10.101, 19.879], [7.284, 3.946, 19.399], [0.46, 4.727, 17.743], [0.357, 6.274, 21.768], [3.857, 7.749, 23.152], [2.153, 0.589, 18.045], [9.11, 10.407, 22.046], [8.998, 6.348, 18.198], [7.315, 8.94, 19.439], [4.939, 1.406, 16.142], [10.069, 9.597, 14.781], [4.645, 7.633, 15.682], [9.107, 6.597, 23.585], [0.358, 2.492, 23.155], [5.61, 10.41, 22.049], [5.515, 10.288, 19.94], [5.609, 6.601, 23.582], [0.419, 9.912, 17.844], [9.013, 7.739, 19.782], [2.043, 4.644, 19.84], [7.362, 1.024, 21.757], [5.608, 3.787, 23.529], [9.11, 3.784, 23.538], [2.108, 10.413, 22.046], [2.106, 9.04, 23.518], [0.358, 9.0, 21.565], [7.36, 7.746, 23.154], [0.358, 1.027, 21.76], [9.109, 5.156, 22.063], [7.368, 3.747, 21.576], [5.605, 9.041, 23.524], [5.845, 2.712, 18.743], [3.86, 9.001, 21.566], [5.717, 7.803, 19.277], [5.35, 0.924, 18.046], [0.355, 7.23, 18.033], [9.205, 4.964, 19.89], [9.285, 0.744, 18.102], [8.814, 2.595, 18.83], [7.364, 8.996, 21.568], [3.858, 6.273, 21.769], [2.295, 6.361, 15.951], [3.862, 1.027, 21.762], [5.609, 5.161, 22.06], [2.111, 3.786, 23.53], [9.142, 10.032, 10.629], [8.031, 8.194, 17.562], [3.732, 4.92, 17.861], [0.357, 7.748, 23.152], [0.566, 0.725, 15.372], [4.033, 8.75, 19.508], [9.108, 1.34, 23.576], [9.239, 10.275, 19.83], [7.361, 6.273, 21.768], [2.106, 5.16, 22.058], [3.861, 3.749, 21.572], [0.362, 5.186, 15.226], [0.648, 1.882, 18.461], [2.434, 7.526, 19.325], [6.798, 6.672, 15.172], [5.564, 4.876, 20.064], [0.923, 3.12, 15.229], [10.273, 7.739, 14.992], [7.255, 10.666, 18.161], [7.747, 9.065, 16.527], [8.673, 10.052, 16.213], [2.599, 1.559, 16.06], [7.002, 4.073, 15.265], [8.594, 0.278, 13.253], [9.682, 6.966, 12.785], [6.661, 3.23, 14.249], [7.78, 1.41, 13.101], [6.004, 7.702, 15.555], [3.846, 1.545, 15.368], [1.296, 1.883, 15.451], [3.859, 9.911, 17.847]]}, "run_times": ["melt and quench of 2 cells with the learned potential PET-MAD, 64 runs (164 atoms): 1,990 to 3,538 s each on 4 vCPUs (AMD EPYC, Intel Xeon).", "r²SCAN relaxation, 128 runs (164 atoms): 103 to 1,039 s each on 16 vCPUs (AMD EPYC, Intel Xeon).", "HSE06 single point, 4 runs (164 atoms): 439 to 869 s each on 16 vCPUs (AMD EPYC, Intel Xeon)."]}